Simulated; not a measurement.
{"formula": "Sr3Ga4Ge2", "space_group": "C2/m", "property": "orbital make-up of the electronic states", "method": {"name": "r²SCAN, with Löwdin's projections of the states", "program": "our DFT code", "known_error": "In our tests on 61 crystals, our DFT code and VASP agreed within 0.05 eV on a centre and 1 point on a share nine times in ten, but another choice of orbitals often changes a share by 10 to 60% of itself, and typically moves a centre by 0.1 eV, or by 0.3 for an early metal's d and 0.7 for a metal's p."}, "notes": ["Our DFT code projects the states on free atoms' orbitals, made orthogonal by Löwdin's method, and our own script averages over energy, so counts and shares are approximate.", "A shell's centre is the mean energy of the middle 80% of its filled states, over all its element's atoms, and its marks are the means around their 10% and 90% points. Its count includes its share of the bonds, so a formally empty shell has one too.", "Energies are from the Fermi level, and states are counted down to −17 eV. A shell may have gaps between its marks, so its centre is a mean and needn't be a level. Weight in a distant band can pull a mark far out, and the centre too.", "Densities of states are of both spins, and are converged to about 5%, except beside narrow peaks and in dips. Those at the Fermi level are averaged over about 0.1 eV, so beside a steep edge they take in its tail.", "The rest of the states lies in shells that aren't named, such as most elements' outer s, or in no orbital, as between the atoms. Most metals' empty p shells aren't projected on, so their neighbours' counts and shares take in part of that weight.", "The empty d shell of Sr is projected on for the shares, and not for the counts.", "The d shell of Sr is wide enough to take in part of the neighbours' states, so its weight at the Fermi level can be too high."], "structure": {"cell": {"a": 12.048, "b": 4.283, "c": 8.779, "beta": 95.4}, "sites": [["Sr", "2a", 0, 0, 0], ["Sr", "4i", 0.3313, 0, 0.3343], ["Ga", "4i", 0.0461, 0, 0.3818], ["Ga", "4i", 0.2682, 0, 0.9414], ["Ge", "4i", 0.3842, 0, 0.7202]], "relaxed_in": "r²SCAN", "starting_structure": "a calculated one from the Alexandria database"}, "values": {"filled_shells": {"Ga 4s": {"electrons_per_atom": 1.1, "centre_eV": -7.08, "lower_mark_eV": -10.0, "upper_mark_eV": -3.5}, "Ga 4p": {"electrons_per_atom": 2.6, "centre_eV": -2.79, "lower_mark_eV": -7.9, "upper_mark_eV": -0.7}, "Ge 4s": {"electrons_per_atom": 1.3, "centre_eV": -9.09, "lower_mark_eV": -10.4, "upper_mark_eV": -4.9}, "Ge 4p": {"electrons_per_atom": 3.3, "centre_eV": -2.85, "lower_mark_eV": -6.6, "upper_mark_eV": -1.1}}, "states_at_the_fermi_level_per_eV_per_atom": 0.28, "mean_states_per_eV_per_atom_in_ranges_from_the_fermi_level": {"−1.5 to 0 eV": 0.35, "−0.3 to 0 eV": 0.26, "0 to 0.3 eV": 0.28, "0 to 1.5 eV": 0.37}, "shares_at_the_fermi_level_percent": {"Sr 4d": 48, "Ga 4p": 33, "Ge 4p": 12, "Ga 4s": 3, "Ge 4s": 1, "the rest": 3}, "states_at_the_fermi_level_per_eV_per_atom_of_its_element": {"Sr 4d": 0.4, "Ga 4s": 0.017, "Ga 4p": 0.21, "Ge 4s": 0.016, "Ge 4p": 0.15}}, "ground_state": {"method": "r²SCAN", "program": "our DFT code", "energy_above_hull_meV_per_atom": 1, "magnetic_order": "none"}, "notes_on_the_results": {"notes": ["Within 1.5 eV of the Fermi level the density of states, per eV and atom and averaged over about 0.1 eV, is highest (0.52) at −1.25 eV. Within 1.5 eV of the Fermi level it is lowest (0.23) at −0.30 eV."]}, "run_times": {"this_property": ["Our DFT code, r²SCAN single point with density of states, 2 runs (9 atoms, 324 k-points, 2,048-point k-mesh for the density of states): 51 to 54 s each on 16 vCPUs (AMD EPYC).", "Of these, the runs added for the analysis of the shells (methods run: r²SCAN) used 14 vCPU-minutes.", "Of these, the runs added for the analysis of the Fermi level (methods run: r²SCAN) used 14 vCPU-minutes.", "A calculation may also rest on runs that weren't added for it."]}}